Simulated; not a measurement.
{"formula": "C8H4N4O2Pb", "space_group": "C222_1", "property": "surface energy and band edges", "of": {"face": "(0 0 1)", "termination": "2 H, with O at 0.61 Å beneath it as cut"}, "method": {"name": "r²SCAN+rVV10 on a slab, with HSE06 for the band edges that are marked so", "program": "dft", "known_error": "In our tests on ten faces, ionisation energies were on average 0.4 eV off in HSE06 and 0.8 in r²SCAN, and up to 1.1 and 1.7 too low (MgO), and seven faces' affinities 0.3 and 0.4 eV off on average, and up to 0.9 and 1.2; the surface energy is untested."}, "notes": ["The cut breaks 3.3 Pb–O (2.58 Å) bonds per nm², for the two new faces together.", "The slab is bare and stoichiometric. A learned potential (PET-OMat) chose its cut and starting positions, from which r²SCAN+rVV10 relaxed it, with its middle held. A reconstruction may have been missed.", "The remaining notes are on the crystal's structure and ground state.", "The gap in r²SCAN+rVV10 is typically 20 to 30% too narrow, by our tests."], "caution": "The crystal's structure or ground state is in some doubt; see the notes after the results.", "values": {"surface_energy_J_per_m2": 0.2, "ionisation_energy_eV": 6.5, "electron_affinity_eV": 2.82, "ionisation_energy_hse06_eV": 7.01, "electron_affinity_hse06_eV": 2.44, "gap_at_face_eV": 3.69, "tensile_surface_stress_averaged_over_directions_N_per_m": -0.1, "outer_atoms_move_out_from_slab_middle_A": {"H": {"least": -0.15, "greatest": -0.02}}}, "structure": {"cell": {"a": 7.006, "b": 17.06, "c": 7.329}, "sites": [["Pb", "4b", 0, 0.0617, 0.25], ["C", "4b", 0, 0.56, 0.25], ["C", "4b", 0, 0.6455, 0.25], ["C", "4b", 0, 0.8087, 0.25], ["C", "4b", 0, 0.8954, 0.25], ["C", "8c", 0.1072, 0.3134, 0.6201], ["C", "8c", 0.1064, 0.2322, 0.62], ["O", "8c", 0.0164, 0.0672, 0.6018], ["N", "8c", 0.092, 0.4407, 0.2617], ["N", "8c", 0.1544, 0.485, 0.7287], ["H", "8c", 0.1837, 0.3456, 0.5154], ["H", "8c", 0.1905, 0.1999, 0.5209]], "relaxed_in": "r²SCAN+rVV10", "starting_structure": "a measured one from the Crystallography Open Database", "slab": {"atoms": 114, "thickness_A": 22.0, "surface_cell": {"a": 7.01, "b": 9.22, "gamma": 112.3}}}, "ground_state": {"method": "r²SCAN+rVV10", "program": "dft", "energy_above_hull_meV_per_atom": 242, "magnetic_order": "none"}, "notes_on_the_results": {"notes": ["The values leave out spin–orbit coupling, which takes the crystal's gap from 3.69 to 3.67 eV, and can move both band edges.", "The remaining notes are on the crystal's structure and ground state.", "Its volume ends 5% smaller than in the measured structure from which it began."]}, "run_times": {"this_property": ["The learned potential PET-OMat, first guess at the structure, which DFT may not use (38 atoms): 14 s on 4 vCPUs (Intel Xeon).", "The learned potential PET-OMat, screening and relaxations of candidate slabs, 4 runs: from 5.6 min (at most 128 atoms, 1 face) to 11 min (at most 128 atoms, 9 faces) on 16 vCPUs (AMD EPYC), summing to 33 min.", "r²SCAN+rVV10 relaxation in a fixed cell, 5 runs (cell with vacuum): from 50 s (76 atoms, 9 k-points, 11 steps) to 3.4 min (76 atoms, 6 k-points, 15 steps) on 16 vCPUs, summing to 11 min.", "r²SCAN+rVV10 single point, 10 runs: from 6 s (38 atoms, 36 k-points) to 60 s (190 atoms, 6 k-points, cell with vacuum) on 16 vCPUs, summing to 4.3 min.", "r²SCAN+rVV10 single point (38 atoms, 30 k-points): 28 s on 4 vCPUs (AMD EPYC).", "r²SCAN+rVV10 single point with band energies, 2 runs (cell with vacuum): 48 s (114 atoms, 9 k-points, bands at 15 k-points) and 2.9 min (190 atoms, 6 k-points, bands at 14 k-points) on 16 vCPUs.", "r²SCAN+rVV10 single point with band energies (38 atoms, 3×3×3 k-mesh, bands at 1 k-point): 20 s on 4 vCPUs (AMD EPYC).", "HSE06 single point with band energies (38 atoms, 3×3×3 k-mesh, bands at 8 k-points): 51 s on 16 vCPUs (AMD EPYC).", "HSE06 single point, 2 runs (4 k-points, cell with vacuum): 33 s (76 atoms) and 2.6 min (114 atoms) on 16 vCPUs.", "Together these used 15 vCPU-hours.", "These runs were for 3 cuts of its faces together."]}}